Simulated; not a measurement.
{"formula": "ZrCu2", "space_group": "Cmcm", "property": "relaxed structure and formation energy", "method": {"name": "r²SCAN", "program": "dft", "known_error": "On alloys and other crystals with few anions or none in our tests, it missed measured formation enthalpies by 0.05 eV per atom and volumes by 1.5% on average. Its competing phases and elements may have used any of our builds. Put on one zero, their energies agreed within 0.13 meV per atom in nine of ten, but about one magnetic run in fifty ended in another state."}, "notes": ["A learned potential took the relaxation's first steps, and DFT finished it. No distortion of lower symmetry was looked for, except any that an order of spins or orbitals brings, so the crystal may be unstable against one.", "The hull is built from a list of measured and predicted phases of these elements, in the same method. Most of those were relaxed by a learned potential and then loosely by DFT, which in a few left the potential's cell as it was.", "In our tests the cohesive energies of 22 transition metals missed by 0.4 eV per atom on average, and a compound carries its elements' errors in proportion.", "The states at the Fermi level are averaged over about 0.1 eV.", "The formation energy is relative to ω-Zr (lower in r²SCAN than its usual form) and fcc Cu.", "The relaxed crystal is itself among the listed phases, one from the Materials Project."], "values": {"formation_energy_eV_per_atom": -0.116, "energy_above_hull_meV_per_atom": 66, "cohesive_energy_eV_per_atom": 4.61, "band_gap_eV": 0.0, "states_at_fermi_level_per_eV_per_atom": 0.28, "unenhanced_sommerfeld_coefficient_mJ_per_K2_per_mol_of_atoms": 0.67, "density_g_per_cm3": 7.96, "volume_Å3_per_atom": 15.19, "magnetic_order": "none", "dimensions_of_bonding": 3, "is_polar": false, "nearest_neighbours_Å": {"Cu–Cu": 2.6, "Zr–Cu": 2.7}, "neighbours": {"Zr": "10 Cu at 2.70 to 2.89 Å and 4 Zr (2 at 3.16 and 2 at 3.41 Å)", "Cu": "7 Cu (4 at 2.60 to 2.61 and 3 at 3.01 to 3.07 Å) and 5 Zr at 2.70 to 2.89 Å [anticuboctahedron]"}, "lowest_mixture_of_other_formulas": [{"formula": "Zr3Cu8", "space_group": "Pnma", "share_of_atoms": 0.564, "formation_energy_eV_per_atom": -0.181, "structure_is_from": "the Materials Project"}, {"formula": "Zr7Cu10", "space_group": "Cmce", "share_of_atoms": 0.436, "formation_energy_eV_per_atom": -0.183, "structure_is_from": "the Materials Project"}], "energy_above_that_mixture_meV_per_atom": 66}, "structure": {"cell": {"a": 8.466, "b": 4.687, "c": 4.593}, "sites": [["Zr", "4c", 0, 0.2308, 0.25], ["Cu", "8g", 0.1815, 0.7077, 0.25]], "relaxed_in": "r²SCAN", "before_relaxation": {"source": "a calculated one from the Materials Project", "space_group": "Cmcm", "cell": {"a": 8.457, "b": 4.68, "c": 4.608}, "sites": [["Zr", "4c", 0, 0.234, 0.25], ["Cu", "8g", 0.1809, 0.7148, 0.25]]}}, "notes_on_the_results": {"notes": ["Another structure of this formula, one from Alexandria in space group P6/mmm, lies 43 meV per atom below the crystal. That structure has a formation energy of −0.159 eV per atom and 15.1 Å³ per atom, and is listed with 3 atoms in its primitive cell. On its own mesh of k-points, that structure's gap is zero in r²SCAN.", "No lower state came from starting with parallel or opposed spins. The first, coarse run had moments, which died in the relaxation.", "It has no gap, as the valence and conduction bands overlap, by at least 0.34 eV."]}, "run_times": {"relaxation_and_ground_state": ["The learned potential PET-MAD, first guess at the structure, which DFT may not use (6 atoms): 13 s on 4 vCPUs (Intel Xeon).", "r²SCAN single point, 12 runs: from 5 s (6 atoms, 448 k-points, light settings) to 43 s (6 atoms, 360 k-points, spin-polarised, light settings) on 4 vCPUs, summing to 3.8 min.", "r²SCAN relaxation, 2 runs (6 atoms, 448 k-points, spin-polarised): 47 s (6 steps) and 47 s (7 steps) on 4 vCPUs (Intel Xeon).", "r²SCAN single point with band energies, 4 runs (6 atoms, 560 k-points): from 7 s (bands at 41 k-points) to 41 s (bands at 1,230 k-points) on 4 vCPUs (Intel Xeon), summing to 87 s.", "Together these used 28 vCPU-minutes."]}}